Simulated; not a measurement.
{"formula": "Na2HfSe3", "space_group": "C2/m", "property": "electric field gradients and quadrupole couplings", "method": {"name": "r²SCAN", "program": "dft", "known_error": "In our tests on 74 crystals, 83 quadrupole couplings of various elements lay typically 10% from the measured ones, and within 25% four times in five, though small ones can be far off."}, "notes": ["The gradients are for atoms at rest. Vzz is the tensor's principal value of largest size. A coupling is the size of eQVzz/h, for the isotope's tabulated quadrupole moment Q (Stone, IAEA, INDC(NDS)-0833, 2021). A site's number counts its element's sites in the structure's order.", "Spin–orbit coupling is left out, which can move the gradients at and beside Hf. In our tests it moved some heavy elements' by next to nothing, and Bi's in Bi₂Se₃ by over half.", "The remaining notes are on the crystal's structure and ground state.", "The gap in r²SCAN is typically 20 to 30% too narrow, by our tests.", "With spin–orbit coupling a gap in r²SCAN is usually too narrow, so it needn't be nearer the real one than the gap without."], "structure": {"cell": {"a": 6.916, "b": 11.997, "c": 7.242, "beta": 108.82}, "sites": [["Na", "2a", 0, 0, 0], ["Na", "2d", 0, 0.5, 0.5], ["Na", "4g", 0, 0.343, 0], ["Hf", "4h", 0, 0.1686, 0.5], ["Se", "4i", 0.2134, 0, 0.7215], ["Se", "8j", 0.2437, 0.1809, 0.2765]], "relaxed_in": "r²SCAN", "starting_structure": "a calculated one, made by putting other elements into a structure from the Materials Project or the Crystallography Open Database and relaxing it with the learned potential PET-OMat"}, "values": {"sites": {"Na1": {"Vzz_1e21_V_per_m2": -0.94, "asymmetry": 0.05, "Vzz_axis": "towards a neighbouring Se", "isotope": "23Na", "quadrupole_coupling_size_MHz": 2.37, "highest_NQR_line_MHz": 1.18}, "Na2": {"Vzz_1e21_V_per_m2": 0.149, "asymmetry": 0.19, "Vzz_axis": "at 65° to its shortest bond (to Se)", "isotope": "23Na", "quadrupole_coupling_size_MHz": 0.374, "highest_NQR_line_MHz": 0.188}, "Na3": {"Vzz_1e21_V_per_m2": 0.5, "asymmetry": 0.63, "Vzz_axis": "at 89° to its shortest bond (to Se)", "isotope": "23Na", "quadrupole_coupling_size_MHz": 1.25, "highest_NQR_line_MHz": 0.667}, "Hf": {"Vzz_1e21_V_per_m2": -1.86, "asymmetry": 0.27, "isotope": "177Hf", "quadrupole_coupling_size_MHz": 152, "highest_NQR_line_MHz": 32.3}, "Se1": {"Vzz_1e21_V_per_m2": -4.91, "asymmetry": 0.16}, "Se2": {"Vzz_1e21_V_per_m2": -4.11, "asymmetry": 0.31}}}, "ground_state": {"method": "r²SCAN", "program": "dft", "energy_above_hull_meV_per_atom": 0, "magnetic_order": "none"}, "run_times": {"this_property": ["r²SCAN single point with electric field gradients (12 atoms, 180 k-points): 9 s on 16 vCPUs (AMD EPYC)."]}}